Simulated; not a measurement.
{"formula": "ZnGeP2", "space_group": "I-42d", "property": "point defect", "of": {"defect": "P vacancy"}, "method": {"name": "r²SCAN supercell at one k-point, searched from several starting structures in PBEsol, corrected for its size, and set against HSE06's band edges", "program": "VASP 6.6.1, with our DFT code for the band edges and the permittivity, and pydefect 0.10.1 for the correction", "known_error": "Seven anion vacancies' levels were 0.6 eV from measured ones on average; formation energies were 0.5 eV off for Schottky and Frenkel pairs, nearly all in halides, and a like calculation of neutral oxygen vacancies was 0.8 eV off."}, "notes": ["Charges from +3 to −1 were calculated, in a supercell of 48 atoms whose images lie 10.1 Å apart. There, at one mean-value k-point, away from Γ, VASP relaxed twelve defect structures with PBEsol, and then, with r²SCAN, the best at each charge that the defect held. A relaxation stops, often at its first step in the second functional, once it is predicted to gain under 4 meV more in the first or 8 meV in the second, and that gain is counted. One that runs out of steps may have up to 50 meV left. The size correction (after Kumagai and Oba) uses a static permittivity of 12.1 to 12.4 by axis.", "The remaining notes are on the crystal's structure and ground state.", "The gap in r²SCAN is typically 20 to 30% too narrow, by our tests."], "caution": "Some of these results are doubtful; see the notes after them.", "structure": {"cell": {"a": 5.447, "c": 10.73}, "sites": [["Zn", "4a", 0, 0, 0], ["Ge", "4b", 0, 0, 0.5], ["P", "8d", 0.2542, 0.25, 0.125]], "relaxed_in": "r²SCAN", "starting_structure": "a measured one from the Crystallography Open Database"}, "values": {"host_band_gap_eV": 1.89, "stable_charges": [0, -1], "further_charges_may_be_stable": true, "transition_levels": [{"charges": "0/-1", "above_valence_band_eV": 0.9, "below_conduction_band_eV": 0.99}], "formation_energy_with_fermi_level_at_valence_band_top_eV": {"0": 1.81, "-1": 2.71}, "formation_energy_with_fermi_level_in_mid_gap_eV": 1.77, "growth_for_these_energies": {"favours_the_defect": "most", "chemical_potentials_from_elements_at_0_K_eV": {"P": -0.52}, "in_equilibrium_with": ["elemental Ge", "solid Zn₃P₂ from the Materials Project"]}, "opposite_growth": {"chemical_potentials_from_elements_at_0_K_eV": {"P": 0.0}, "in_equilibrium_with": ["elemental P"], "adds_to_formation_energy_eV": 0.52}, "unpaired_electrons": {"0": 1, "-1": 0}, "capture_of_a_carrier": {"charge_before": 0, "captures": "electron", "zero_phonon_line_eV": 0.99, "relaxation_energy_eV": 0.25, "mean_phonon_energy_meV": 27, "huang_rhys_factor": 9.4, "classical_barrier_to_nonradiative_capture_eV": 0.55, "emission_peak_if_radiative_eV": 0.74, "emission_width_at_300_K_eV": 0.28}}, "ground_state": {"method": "r²SCAN", "program": "our DFT code", "energy_above_hull_meV_per_atom": 0, "magnetic_order": "none"}, "notes_on_the_results": {"notes": ["Aligned by the mean electrostatic potential, HSE06's valence-band top lies 0.29 eV below r²SCAN's, and its conduction-band bottom 0.16 eV above r²SCAN's, whose gap is 1.45 eV with the supercell's settings. Unless it is said below, a deep level stays put while those edges move, so its depth changes by that edge's shift.", "It isn't clear whether one of its orbitals shifts with a band edge from r²SCAN to HSE06, which leaves its donor level (between 1.39 and 1.89 eV below the conduction-band bottom) unsettled.", "At a charge of +1, its 2 nearest Ge (at first 2.33 Å away) move about 0.2 Å inwards, and its 2 nearest Zn (at first 2.36 Å away) move about 0.35 Å outwards. At a charge of 0, with one unpaired electron and 62% of the atoms' spin on two Ge and two P, its 2 nearest Ge (at first 2.33 Å away) move about 0.25 Å inwards, and its 2 nearest Zn (at first 2.36 Å away) move about 0.35 Å outwards. At a charge of −1, its 2 nearest Ge (at first 2.33 Å away) move about 0.35 Å inwards, and its 2 nearest Zn (at first 2.36 Å away) move about 0.25 Å outwards.", "At a charge of 0 the defect can capture an electron from the conduction-band bottom, which frees 0.99 eV. The atoms then move, by 2.8 amu^½ Å in mass-weighted distance, and give 0.25 eV to phonons, so the emission peaks at 0.74 eV. Of that relaxation, 0.03 eV is the correction for the cell's size, mostly for the ions' polarisation beyond it. The motion and its forces are only those within the cell. By the forces that set off that motion, the phonons' mean energy is 27 meV, and so the Huang–Rhys factor is 9.4. That makes the band 0.19 eV wide at half its height in the cold, and 0.28 eV at 300 K. The two states' parabolas cross 0.55 eV up, which is the classical barrier to capture without light. Any error in HSE06's gap passes into these energies. Stiff modes rule the phonons' mean energy, so the Huang–Rhys factor is a lower bound. In our tests in GaN, this method's emission peaks were 0.15 to 0.9 eV too low.", "The energy at a charge of +1 turns on whether one of its orbitals shifts with a band edge from r²SCAN to HSE06, so neither that nor its levels are settled. Whether a charge more positive than 0 is stable isn't known, since that turns on an energy that this method can't give.", "These numbers aren't settled, and are only for information. With the Fermi level at the valence-band top, the formation energy came out at 1.32 eV at a charge of +1. Counted from the valence-band top, the runs put the level (+1/0) at 0.50 eV.", "The remaining notes are on the crystal's structure and ground state.", "Learned potentials relaxed some other structures of this formula and put them higher, and DFT didn't calculate them, so one may still be lower."]}, "run_times": {"this_property": ["Our DFT code, r²SCAN single point (8 atoms, 75 k-points): 3 s on 4 vCPUs (AMD EPYC).", "Our DFT code, HSE06 single point with band energies (8 atoms, 5×5×5 k-mesh, bands at 3 k-points): 34 s on 16 vCPUs (AMD EPYC).", "Our DFT code, r²SCAN single point with band energies (8 atoms, 147 k-points, bands at 4 k-points): 4 s on 4 vCPUs (AMD EPYC).", "Our DFT code, r²SCAN DFPT Γ-point phonons, permittivity and Born charges with their ground state (8 atoms, 5×5×5 k-mesh, 6×6×6 k-mesh for the field's response in a reduced basis): 2.2 min on 16 vCPUs (Intel Xeon).", "pydefect, finite-size charge corrections, 13 runs: 1 to 3 s each on 4 vCPUs, summing to 25 s.", "Its runs, timed or not, include those on the perfect crystal, and any on an element, but not those behind its hull of competing phases."]}}